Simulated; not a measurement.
{"formula": "KNaMoO2F4", "space_group": "P4/nmm", "property": "Seebeck coefficient against doping and temperature", "of": {"carriers": "electrons"}, "method": {"name": "Boltzmann equation at a constant relaxation time, on HSE06's bands with spin–orbit coupling, as our own script fitted them to its levels and r²SCAN's", "program": "The DFT code and BoltzTraP2 26.3.1", "known_error": "In our only tests with gaps over 1 eV in r²SCAN, on three oxides and TiCoSb, whose gaps reach 2.2 eV, it fell short of all 14 measured coefficients, typically by a third. Our checks add no k-points between the lines that a note describes, so a value can occasionally be off by several times what they show, above all where many bands cross near an edge, as in a supercell."}, "notes": ["Each mass is that of one parabolic band with as many electrons and the same conductivity or Seebeck coefficient.", "While one sign of carrier conducts, the coefficient depends on how the relaxation time changes with energy, and not on its length. The second set of values has scattering in proportion to the density of states, which in doped crystals missed measurements by more, nearly always falling short, and sometimes had the wrong sign.", "Doping only moves the Fermi level in the static crystal's bands, which is crude at 10²¹ per cm³. Phonon drag and polarons are left out, and whether the crystal can be so doped or so heated isn't calculated.", "The remaining notes are on the crystal's structure and ground state.", "The gap in r²SCAN is typically 20 to 30% too narrow, by our tests."], "caution": "Some of these results are doubtful; see the notes after them.", "values": {"net_doping_per_cm3": [1e+18, 1e+19, 1e+20, 1e+21], "seebeck_coefficient_microvolt_per_K": {"300 K": [-778, -579, -381, -182], "600 K": [-807, -609, -410, -207], "900 K": [-814, -616, -417, -214]}, "seebeck_coefficient_with_scattering_by_density_of_states_microvolt_per_K": {"300 K": [-756, -557, -359, -160], "600 K": [-797, -599, -400, -198], "900 K": [-809, -611, -412, -209]}, "seebeck_coefficient_by_axis_microvolt_per_K": {"a": {"300 K": [-778, -579, -381, -182], "600 K": [-807, -609, -410, -207], "900 K": [-814, -616, -417, -214]}, "c": {"300 K": [null, null, null, null], "600 K": [null, null, null, null], "900 K": [null, null, null, null]}}, "conductivity_over_relaxation_time_1e18_per_ohm_m_s": {"300 K": [0.0024, 0.024, 0.24, 2.2], "600 K": [0.0015, 0.015, 0.15, 1.4], "900 K": [0.001, 0.01, 0.1, 0.96]}, "conductivity_over_relaxation_time_by_axis_1e18_per_ohm_m_s": {"a": {"300 K": [0.0037, 0.037, 0.36, 3.3], "600 K": [0.0022, 0.022, 0.22, 2.1], "900 K": [0.0016, 0.016, 0.16, 1.4]}, "c": {"300 K": [null, null, null, null], "600 K": [null, null, null, null], "900 K": [null, null, null, null]}}, "fermi_level_above_the_conduction_band_bottom_eV": {"300 K": [-0.19, -0.13, -0.07, 0.0], "600 K": [-0.42, -0.3, -0.18, -0.05], "900 K": [-0.66, -0.48, -0.3, -0.12]}, "conductivity_mass_in_electron_masses": {"300 K": [12, 12, 12, 13], "600 K": [19, 19, 19, 21], "900 K": [27, 27, 27, 29]}, "seebeck_mass_in_electron_masses": {"300 K": [9.0, 9.0, 8.9, 8.2], "600 K": [5.7, 5.7, 5.6, 5.1], "900 K": [4.0, 4.0, 4.0, 3.6]}, "highest_power_factor_over_relaxation_time_1e10_W_per_m_K2_s": {"300 K": 7.4, "600 K": 5.9, "900 K": 4.4}, "doping_at_that_power_factor_per_cm3": {"300 K": 9e+20, "600 K": 1e+21, "900 K": 1e+21}, "seebeck_coefficient_at_that_power_factor_microvolt_per_K": {"300 K": -188, "600 K": -207, "900 K": -214}, "gap_of_these_bands_eV": 3.35}, "structure": {"origin_choice": 2, "cell": {"a": 5.953, "c": 8.307}, "sites": [["K", "2a", 0.75, 0.25, 0], ["Na", "2c", 0.25, 0.25, 0.2755], ["Mo", "2c", 0.25, 0.25, 0.7593], ["O", "2c", 0.25, 0.25, 0.5489], ["O", "2c", 0.25, 0.25, 0.9789], ["F", "8j", 0.0206, 0.0206, 0.7673]], "relaxed_in": "r²SCAN", "starting_structure": "a calculated one from the Materials Project"}, "ground_state": {"method": "r²SCAN", "program": "dft", "energy_above_hull_meV_per_atom": 158, "magnetic_order": "none"}, "notes_on_the_results": {"notes": ["The electrons are so heavy that they may hop rather than move in bands, which the calculation assumes.", "The bands are r²SCAN's, corrected by a fit to HSE06's own levels at 36 k-points. Near the edges the fit misses a point that is left out of it by about 2 meV, on average.", "The bands have a gap of 3.35 eV, against a gap of 1.97 eV in r²SCAN with spin–orbit coupling.", "Within 0.3 eV of their bottom, the conduction bands have minima at Z (one valley) and at Γ (one valley, 0.01 eV higher). Valleys with a barrier of under 15 meV between them count as one. Where two bands cross, the interpolation can make the crossing look like a valley.", "The sums count the calculated bands' states within 1.2 eV of the band edges, with BoltzTraP2's limit on the Fermi function's argument (fd._FD_XMAX) set to 60. For the second set, our script finds the mean squared velocity at each energy in bins of 0.005 meV, on up to eight randomly shifted k-meshes.", "BoltzTraP2 interpolated the bands from 126 k-points that symmetry leaves distinct, and misses further points near the edges by about 1 meV. The crystal's lattice planes lie up to 8.3 Å apart, so each k-point near a band edge was put on a line of 12 across the zone, at right angles to those planes. As a check, the sums were repeated with lines of half as many, and with a Fourier series that is smoother from one line to the next, each time with other random shifts. That changes the given tables of Seebeck coefficients and conductivities by 2% or less, with a coefficient's size taken as at least 86 μV/K and at most 500. The values along an axis are null wherever it conducts under 2% as well as the best, since the fit's errors of a few meV can exceed the bands' own dispersion along it.", "The values without an axis are for grains of all orientations side by side. It can conduct under 5% as well along c as it does at best, so the coefficient there is of little use.", "The highest power factor is sought among the dopings of 10¹⁷ to 10²¹ per cm³ that give the coefficient the carriers' own sign, and leave the Fermi level within 0.5 eV of the gap. At 600 and 900 K it is still rising at one of those limits."]}, "run_times": {"this_property": ["r²SCAN+SOC single point with band energies, 3 runs (18 atoms, 36 k-points): from 9 s (bands at 6 k-points) to 24 s (bands at 45 k-points) on 16 vCPUs, summing to 48 s.", "Gaussian-process model of a hybrid's correction to the bands, 3 runs: 1 s each on 4 vCPUs, summing to 3 s.", "HSE06+SOC single point with band energies, 3 runs (18 atoms, 18 k-points, light settings): from 79 s to 1.8 min (both of those: bands at 9 k-points) on 16 vCPUs, summing to 4.5 min.", "r²SCAN+SOC single point with band energies (18 atoms, 36 k-points, bands at 100 k-points): 32 s on 16 vCPUs (Intel Xeon).", "BoltzTraP2, band interpolation and Boltzmann transport, 3 runs (18 atoms, 10 bands): from 10 s (126 irreducible k-points) to 15 s (69 irreducible k-points) on 4 vCPUs (AMD EPYC), summing to 36 s.", "BoltzTraP2, band interpolation and search for valleys (18 atoms, 10 bands, 32 irreducible k-points): 3 s on 4 vCPUs (AMD EPYC).", "Together these used 96 vCPU-minutes."]}}